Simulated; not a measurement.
{"formula": "Sr(HSeO3)2", "space_group": "P-1", "property": "one free layer's structure and bands, and the energy to peel it off the crystal", "method": {"name": "r²SCAN+rVV10, with HSE06 for the gap that is marked so", "program": "dft", "known_error": "In our tests its exfoliation energies lay within the wide scatter of measurements for three crystals and 35% under the one measurement for a fourth, the gaps of 11 monolayers were on average a fifth narrower than tunnelling spectra give on a substrate (which itself narrows them), and the ionisation energies of three dichalcogenides were within 0.15 eV of the usual values on a substrate, so that with the narrow gaps their affinities came out 0.4 to 0.6 eV too large, while wide-gap BN's ionisation energy was 1.5 eV too small. Those tests were all without HSE06."}, "notes": ["The layers touch through hydrogen atoms and may be held by hydrogen bonds, which hold none of the crystals in our tests.", "The layer's values leave out spin–orbit coupling.", "The shortest contact between the crystal's layers is H–O.", "The layer was relaxed with about 14 Å of vacuum between its images, keeping its symmetry, and wasn't tested for distortions or unstable vibrations. Its cell is converged to about 0.3% by its stress, with any steps made between relaxations in fixed cells.", "The space group and the ground state are the bulk crystal's, as are the sizes of the errors in the later notes, though their warnings about the method hold for the layer too.", "The remaining notes are on the crystal's structure and ground state.", "The gap in r²SCAN+rVV10 is typically 20 to 30% too narrow, by our tests."], "caution": "Some of these results are doubtful; see the notes after them.", "structure": {"free_layer": {"layer_group_in_its_standard_setting": "p-1", "cell": {"a": 5.855, "b": 7.302, "gamma": 107.6}, "columns": ["element", "x", "y", "height_Å"], "atoms": [["Sr", 0.6865, 0.7913, -0.362], ["Sr", 0.3135, 0.2087, 0.362], ["H", 0.0004, 0.6622, -4.126], ["H", 0.1458, 0.4986, -1.419], ["H", 0.8542, 0.5014, 1.419], ["H", 0.9996, 0.3378, 4.126], ["Se", 0.2313, 0.8796, -2.602], ["Se", 0.7625, 0.3147, -1.962], ["Se", 0.2375, 0.6853, 1.962], ["Se", 0.7687, 0.1204, 2.602], ["O", 0.9538, 0.73, -3.396], ["O", 0.3271, 0.7063, -1.953], ["O", 0.0885, 0.9574, -1.402], ["O", 0.6277, 0.1005, -1.276], ["O", 0.6281, 0.4521, -1.15], ["O", 0.0467, 0.3666, -1.136], ["O", 0.9533, 0.6334, 1.136], ["O", 0.3719, 0.5479, 1.15], ["O", 0.3723, 0.8995, 1.276], ["O", 0.9115, 0.0426, 1.402], ["O", 0.6729, 0.2937, 1.953], ["O", 0.0461, 0.27, 3.396]], "relaxed_in": "r²SCAN+rVV10"}, "bulk_crystal": {"cell": {"a": 5.866, "b": 7.249, "c": 7.609, "alpha": 96.45, "beta": 104.37, "gamma": 106.39}, "sites": [["Sr", "2i", 0.166, 0.2817, 0.4469], ["H", "2i", 0.2461, 0.0359, 0.9465], ["H", "2i", 0.4385, 0.0454, 0.6909], ["Se", "2i", 0.1494, 0.7583, 0.2256], ["Se", "2i", 0.4272, 0.7013, 0.8617], ["O", "2i", 0.0516, 0.5579, 0.311], ["O", "2i", 0.0624, 0.9169, 0.3476], ["O", "2i", 0.2591, 0.1329, 0.0545], ["O", "2i", 0.2811, 0.8588, 0.7821], ["O", "2i", 0.4726, 0.5853, 0.6798], ["O", "2i", 0.4794, 0.8291, 0.3431]], "relaxed_in": "r²SCAN+rVV10", "starting_structure": "a calculated one from the Materials Project"}}, "values": {"exfoliation_energy_meV_per_Å2": 34.3, "exfoliation_energy_meV_per_atom": 64, "layer_band_gap_eV": 4.91, "layer_gap_is_direct": true, "layer_valence_top_at": "Γ", "layer_conduction_bottom_at": "Γ", "layer_band_gap_hse06_eV": 5.57, "layer_ionisation_energy_eV": 5.68, "layer_electron_affinity_eV": 0.77, "layer_magnetic_order": "none", "layer_thickness_between_outermost_nuclei_Å": 8.25, "layer_strain_when_freed_percent": {"least": -1.3, "greatest": 1.2}, "layer_spacing_in_the_crystal_Å": 7.23, "shortest_contact_between_layers_Å": 1.78}, "ground_state": {"method": "r²SCAN+rVV10", "program": "dft", "energy_above_hull_meV_per_atom": 0, "magnetic_order": "none"}, "notes_on_the_results": {"notes": ["In the search for a better stacking of the layers, at least one stacking formed or broke a bond as its atoms relaxed, and is counted as it was before that.", "Where the edges lie is less sure than the gap, since other valleys may come close.", "In HSE06, by the DFT code, at the same positions and without spin–orbit coupling, the layer's gap is 5.57 eV, direct or nearly so. The crystal's gap in HSE06 is 5.79 eV.", "The lowest empty level lies so near the vacuum's that it may be a diffuse state, which spreads out from the layer's faces. Its depth, and so the gap and the affinity, can depend much on the functional."]}, "run_times": {"this_property": ["r²SCAN+rVV10 single point, 15 runs (22 atoms): from 6 s to 12 s (both of those: 4×4×4 k-mesh) on 16 vCPUs (AMD EPYC), summing to 2.4 min.", "r²SCAN+rVV10 relaxation in a fixed cell, 8 runs (22 atoms): from 15 s (16 k-points, cell with vacuum, 6 steps) to 36 s (4×4×4 k-mesh, 16 steps) on 16 vCPUs (AMD EPYC), summing to 3.1 min.", "r²SCAN+rVV10 single point with band energies, 2 runs (22 atoms, 16 k-points, cell with vacuum): 13 s (bands at 16 k-points) and 33 s (bands at 67 k-points) on 16 vCPUs (AMD EPYC).", "HSE06 single point (22 atoms, 9 k-points, cell with vacuum): 16 s on 32 vCPUs (AMD EPYC).", "HSE06 single point with band energies (22 atoms, 18 k-points, bands at 4 k-points): 22 s on 16 vCPUs (AMD EPYC).", "Together these used 1.9 vCPU-hours."]}}